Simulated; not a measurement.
{"formula": "Ti2VGaC", "space_group": "P4/mmm", "property": "magnetic ground state among collinear orders", "method": {"name": "r²SCAN", "program": "dft", "known_error": "On metals of V to Ni other than oxides and halides in our tests, it told rightly whether a magnet has a net moment or is an antiferromagnet in 82 of 96, made strong magnets' net moments 14% too large on average, and gave moments to 13 of 22 that have no magnetic order. Its competing phases and elements may have used any of our builds. Put on one zero, their energies agreed within 0.13 meV per atom in nine of ten, but about one magnetic run in fifty ended in another state."}, "notes": ["The moments are spins alone, and a site's is that within a sphere whose radius is about 0.4 of its atom's shortest bond.", "Plain r²SCAN's moments in the antiferromagnetic metals that we tested were about right where the measured ones are large, but 1 to 2 μB too high where those are about 2 μB or less. Plain r²SCAN also gives moments, small or large, to many metals that have no magnetic order."], "caution": "Some of these results are doubtful; see the notes after them.", "values": {"magnetic_order": "antiferromagnetic", "kind_of_order_is_decided_in_this_method": true, "net_moment_μB_per_formula_unit": 0.0, "site_moments_μB": {"V": [1.08, -1.08]}, "list_of_orders": [{"order": "the ground state's order (spins opposed in all of the V–V pairs at 3.94 Å and none at 4.18 Å)", "energy_meV_per_magnetic_atom": -120}, {"order": "spins opposed in all of the V–V pairs at 3.94 Å and half at 4.18 Å (0.8 μB on V)", "energy_meV_per_magnetic_atom": -32}, {"order": "parallel spins (0.9 μB on V)", "energy_meV_per_magnetic_atom": 0}, {"order": "spins opposed in all of the V–V pairs at 3.94 Å and all at 4.18 Å (0.5 μB on V)", "energy_meV_per_magnetic_atom": 22}]}, "structure": {"cell": {"a": 4.165, "c": 3.963}, "sites": [["Ti", "2e", 0, 0.5, 0.5], ["V", "1a", 0, 0, 0], ["Ga", "1c", 0.5, 0.5, 0], ["C", "1b", 0, 0, 0.5]], "relaxed_in": "r²SCAN", "starting_structure": "a calculated one from the Alexandria database"}, "ground_state": {"method": "r²SCAN", "program": "dft", "energy_above_hull_meV_per_atom": 70}, "notes_on_the_results": {"notes": ["By their coarse meshes of k-points, the list's energies can be several meV off.", "Spins are opposed in all of the V–V pairs at 3.96 Å and in none at 4.16 Å. The spins form alternating (001) layers, 4.0 Å apart.", "This is the lowest state found from seven collinear starts. The list's distances and energies, per V, are from rougher runs with fewer k-points, on the structure relaxed from parallel spins. With the two compared states relaxed and with the full k-points, this state lies 122 meV per V below parallel spins. The list leaves out further states, from +49 up."]}}